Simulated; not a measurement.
{"title": "Selective deposition: binding and first reactions of Ru(EtCp)(dmpd) [(2,4-dimethylpentadienyl)(ethylcyclopentadienyl)ruthenium] on Cu₂O(100) with 5.6 bridging OH per nm² (a model of copper's native oxide)", "notation": "A star marks what is bound to the surface. EtCp is ethylcyclopentadienyl and dmpd is 2,4-dimethylpentadienyl.", "series": [{"series": "Selective deposition: Ru(EtCp)(dmpd) [(2,4-dimethylpentadienyl)(ethylcyclopentadienyl)ruthenium] on each surface", "what_changes": "the surface"}, {"series": "Selective deposition: each precursor on Cu₂O(100) with 5.6 bridging OH per nm² (a model of copper's native oxide)", "what_changes": "the precursor"}], "method": {"slab": "The slab was cut from the bulk crystal, with 4 planes of Cu, and an H on each outer O of both sides, so that every Cu is Cu(I) with two bonds. The whole slab was relaxed, and its lower half then held. Three anneals of 1.5 ps from 550 K in r²SCAN+rVV10 found no lower form. For this record DFT relaxed all but the 56 held atoms of the slab's 120 (Cu₆₄H₁₆O₄₀), in a periodic cell of 11.96 by 11.96 Å at 90° (1.43 nm²) that is 32.5 Å high.", "dft": "Plane-wave PAW DFT, with a cutoff of 540 eV (around which the plane waves fade out), the Γ point alone, Gaussian smearing of 0.01 eV and a dipole correction. Each gas is one molecule in a box, at the same cutoff. Structures were converged on r²SCAN+rVV10's own forces, to 0.03 eV/Å unless a doubt says otherwise, by our optimiser, in which a learned potential only chooses the next point. Each energy is then a single point with a search for lower electronic states, magnetic ones included. The values in HSE06-D3(BJ), optB88-vdW and rev-vdW-DF2 are such single points on r²SCAN+rVV10's structures, and not those methods' own minima or saddles. ωB97M-V was run only where r²SCAN+rVV10 gives the slab a gap of over 1.2 eV in all the states concerned.", "search_for_poses": "Poses of the whole molecule were proposed by the learned potential PET-MAD-S 1.6.0 and another learned potential, from 240 starts and by brief heating. DFT relaxed 7 of the lowest. The bound state is the lowest that stayed whole, of those and of the reactions' own starts, and a lower one may exist.", "search_for_reactions": "The sorts of reaction were chosen by rule, from the molecule's groups and the face's sites. Each was searched with the potential PET-MAD (PET-MAD-S 1.6, learned from r²SCAN without spin), with D3(BJ) added, from many docked starts at a few sites of each kind and from the lowest poses, by climbing from half-made bonds and by driving them. A second search with a learned potential proposed further paths. DFT followed the likeliest paths of the likeliest sorts, going by their tops and by how firmly their products are held. A product is its own path's, and a lower one may lie at another site. A saddle has a negative curvature in DFT, and was followed down on both sides. No barrier was searched for between the gas, the bound state and a path's own start. A lower path, or another reaction altogether, may exist.", "warnings": "The optimiser's points go through the program's interface for dynamics, which can warn of a trajectory's energy whenever the search jumps to an unrelated structure. A real change of electronic state at a given structure shows against its single point, and is then listed as a doubt.", "states": "All of these are r²SCAN+rVV10's, unless a key names another method. An atom's number is its place in the cell, and a bonded neighbour is any atom within about 1.3 times the sum of the covalent radii, which at a saddle can be a mere contact. Energies count from the surface before the step, with any arriving gas far away. An imaginary wavenumber is from DFT's curvature along a direction that the optimiser's model gave, so its size is a lower limit. A slab's gap and edges are those of the whole thin slab at its k-points, surface states and underside included, so they aren't the material's own. Where a molecule has no bound empty level, its LUMO is a state of its box. The dipole is the whole cell's, and is positive where its positive end is on top. Lists of vibrations hold the other atoms still, and so can give a smaller imaginary one. Positions are those of the molecule and the atoms that hold it, with the vacuum along +z."}, "known_errors": ["This method's transition states missed our check against measurements: r²SCAN+rVV10 put 18 of 19, mostly of small molecules on silicon and metals, lower against the gas than experiments do, and was off by 0.38 eV on average (76% of their mean size, or 3.7 decades in a rate at 250 °C), and rev-vdW-DF2 by 0.30 eV (59%). A second check judged r²SCAN+rVV10's mean errors by pass marks that we fixed beforehand. Its measurements are mostly of small molecules, and its desorptions mostly of weakly bound ones, near 200 K. The 55 free-energy barriers to desorption from metals were 22% off, mostly too high, which passes, but is no better than guessing one value for all (rev-vdW-DF2 was 30% off, mostly too low, and misses). Without Au and Ag r²SCAN+rVV10's error is 32%, which would miss. The 31 on bare oxides and graphite were 18% off, which passes (rev-vdW-DF2 was 29% off, and misses). The 20 prefactors of desorption were 1.5 decades off, mostly too high, which only just passes, but is no better than guessing one value for all. The 16 free-energy barriers to a first reaction on metals were 26% off, mostly too low, which misses (rev-vdW-DF2 was 26% off, mostly too low, and misses). The 14 free-energy barriers to a layer's decomposition on metals were 51% off, mostly too high, which misses, and is no better than guessing one value for all (rev-vdW-DF2 was 50% off, and misses). The worst was four times too high, in a perfect layer that left its fragments no free site, and 3 more layers gave no value. The 10 chances that a precursor reacts at a collision were 4.2 decades off, too high in 8, which misses, and is no better than guessing one value for all (rev-vdW-DF2 was 4.0 decades off, too high in 8, and misses). About half of those references are our estimates from the dose that saturates a face, whereas the calculation is for its best site. The 12 chances that H₂ or CH₄ reacts at a collision with a metal were 1.6 decades off, too high in 12, which passes (rev-vdW-DF2 was 1.0 decades off, too high in 10, and passes). The 43 full layers' densities were 27% off, which misses. On metals the outcome was right for 42 of 43 molecules that react on heating, and 18 of 27 that leave whole, which misses. Another 5 of its slowest cases hadn't ended. No rate was checked for a precursor of Mo, Ru or Hf, on a native oxide, or for any precursor on a layer.", "In r²SCAN+rVV10, 39 bound states moved by 0.02 eV on average (1% of the binding), and by 0.2 eV at most. The tops of 34 fastest reactions moved by 0.11 eV (11% of the barrier): four were lower by 0.1 to 0.5 eV, and three were higher, the worst by 0.8 and 1.2 eV. Once a slower reaction's top fell by 0.5 eV, which made it the fastest. Both searches share their potentials and their rules for sites, so they can miss the same path.", "Outside the rates, energies are electronic ones, extrapolated to no smearing, with no zero-point, thermal or entropy terms and no spin–orbit coupling. They hold for this slab and coverage, and the slab's size wasn't varied for this case.", "The face is one ideal slab, without steps, defects or impurities other than any that its description names, and it carries one such molecule in each cell.", "These are calculated steps on ideal slabs, and no forecast of whether or where a film grows, even where the methods agree. A rule that we built on such steps called 22 of 50 published cases of selective deposition rightly (44%), where always saying “no selectivity” gets 25."], "doubts": ["A real native oxide is disordered, can have Cu(II) at its top, and has the metal beneath it. This slab has none of those, and no Cu that lacks a bond.", "Some of these results are doubtful; see the notes after them."], "binding": {"value": {"quantity": "adsorption energy, which is negative where it binds. With its sign turned it's the barrier to desorption, if none lies in the way of adsorption", "eV": {"r²SCAN+rVV10": -1.18, "HSE06-D3(BJ)": -1.26, "optB88-vdW": -1.18, "rev-vdW-DF2": -0.9}, "agreement": "The slab's 4 methods with dispersion agree on the sign, and span 0.36 eV, or 31% of r²SCAN+rVV10's value."}, "relaxed_poses_above_the_lowest_in_r²SCAN+rVV10_eV": "0.00, 0.00, 0.02, 0.02, 0.04, 0.06, 0.06. These are the relaxations' own energies, before any search for a lower magnetic state.", "shortest_distances_Å": {"its H to the face's Cu": 2.35}, "states": {"the surface alone": {"bonded_neighbours_Å": {"Cu94": "O73 1.84, O102 1.85", "H113": "O97 0.97"}, "bader_charges_e": {"Cu94": 0.59, "H113": 0.57}, "gap_eV": {"r²SCAN+rVV10": 1.15, "HSE06-D3(BJ)": 2.39}, "band_edges_from_the_vacuum_eV": {"r²SCAN+rVV10": {"highest_filled": -4.16, "lowest_empty": -3.0}, "HSE06-D3(BJ)": {"highest_filled": -4.9, "lowest_empty": -2.51}}, "dipole_e_Å": 0.01}, "the free molecule": {"bonded_neighbours_Å": {"Ru121": "10 C at 2.15 to 2.25", "H146": "C138 1.08"}, "bader_charges_e": {"Ru121": 0.73, "H146": 0.01}, "homo_lumo_gap_eV": {"r²SCAN+rVV10": 3.93, "HSE06-D3(BJ)": 4.75}}, "the bound molecule": {"bonded_neighbours_Å": {"Cu94": "O73 1.85, O102 1.87, Cu70 2.75, Cu85 2.78, Cu86 2.81", "H113": "O97 0.98", "Ru121": "10 C at 2.16 to 2.23", "H146": "C138 1.09"}, "bader_charges_e": {"Cu94": 0.58, "H113": 0.58, "Ru121": 0.71, "H146": 0.0, "sum over the atoms from the gas": 0.01}, "gap_eV": {"r²SCAN+rVV10": 1.15, "HSE06-D3(BJ)": 2.39}, "dipole_e_Å": 0.48}}, "vibrations": {"method": "r²SCAN+rVV10, harmonic, with imaginary wavenumbers written as negative", "moving_atoms": "C14H20Ru", "zero_point_energy_less_the_reactants_eV": 0.01, "wavenumbers_per_cm": [3226, 3214, 3204, 3201, 3131, 3125, 3117, 3105, 3105, 3104, 3095, 3074, 3071, 3053, 3035, 3024, 3018, 3006, 3004, 2967, 1510, 1504, 1502, 1493, 1487, 1485, 1483, 1477, 1474, 1473, 1452, 1422, 1403, 1395, 1393, 1389, 1386, 1383, 1372, 1324, 1297, 1285, 1242, 1236, 1204, 1080, 1078, 1065, 1062, 1052, 1048, 1044, 1030, 1028, 1008, 995, 986, 975, 933, 931, 914, 897, 886, 875, 874, 841, 836, 830, 809, 804, 800, 689, 615, 610, 604, 568, 538, 478, 450, 444, 432, 428, 413, 384, 345, 331, 318, 260, 238, 227, 221, 214, 192, 180, 143, 123, 94, 83, 69, 54, 52, 45, 32, 24, 20]}, "positions_Å": "Cu70 -1.55 8.97 11.86; O73 0.05 6.03 12.96; Cu85 -2.95 7.39 13.89; Cu86 -0.17 10.44 13.87; Cu94 -0.18 7.64 13.84; O97 3.53 5.92 14.82; O102 -0.43 9.04 15.04; H113 3.06 6.03 15.67; Ru121 2.41 6.65 18.02; C122 4.31 5.56 17.88; C123 3.29 4.62 18.23; C124 2.92 3.40 17.45; C125 3.74 2.18 17.87; C126 2.75 5.01 19.49; C127 3.43 6.19 19.93; C128 4.39 6.54 18.93; H129 4.91 5.53 16.99; H130 1.85 3.19 17.60; H131 3.07 3.59 16.38; H132 3.64 1.99 18.94; H133 4.79 2.33 17.63; H134 3.39 1.29 17.33; H135 1.96 4.50 20.02; H136 3.25 6.72 20.85; H137 5.07 7.37 18.96; C138 0.79 6.19 16.66; C139 0.26 6.84 17.82; C140 -0.77 6.15 18.66; C141 0.77 8.09 18.27; C142 1.94 8.76 17.79; C143 2.52 9.88 18.61; C144 2.62 8.29 16.62; H145 0.49 5.15 16.54; H146 0.89 6.70 15.70; H147 -0.67 5.06 18.58; H148 -1.77 6.41 18.32; H149 -0.69 6.42 19.72; H150 0.38 8.45 19.22; H151 2.24 9.81 19.66; H152 2.17 10.84 18.21; H153 3.61 9.88 18.53; H154 2.09 8.10 15.70; H155 3.61 8.70 16.45"}, "reactions": [{"sort": "exchange of its dmpd with the face's O–H", "equation": "O–H* + Ru(EtCp)(dmpd) → O–Ru(EtCp)* + Hdmpd", "reacting_bonds": {"where_the_path's_search_began": "at an OH bonded to two Cu, with that group's own hydrogen", "bonds_to_form": ["H118–C138", "Ru121–O102"], "bonds_to_break": ["O102–H118"], "bonds_free_to_break_or_stay": ["Ru121–C138", "Ru121–C139", "Ru121–C141", "Ru121–C142", "Ru121–C144"]}, "outcome": "Two saddles were found on the path.", "doubts": ["Some of these results are doubtful; see the notes after them."], "values": [{"quantity": "barrier, from the bound molecule to the highest saddle", "eV": {"r²SCAN+rVV10": 1.18, "HSE06-D3(BJ)": 1.44, "optB88-vdW": 1.21, "rev-vdW-DF2": 1.24}, "agreement": "The slab's 4 methods with dispersion span 0.26 eV, or 22% of r²SCAN+rVV10's value."}, {"quantity": "energy of the highest saddle, from the reactants apart", "eV": {"r²SCAN+rVV10": 0.0, "HSE06-D3(BJ)": 0.18, "optB88-vdW": 0.04, "rev-vdW-DF2": 0.34}, "agreement": "The slab's 4 methods with dispersion span 0.34 eV."}, {"quantity": "reaction energy with all the products on the surface, from the reactants apart", "eV": {"r²SCAN+rVV10": -0.55, "HSE06-D3(BJ)": -0.22, "optB88-vdW": -0.52, "rev-vdW-DF2": -0.17}, "agreement": "The slab's 4 methods with dispersion agree on the sign, and span 0.38 eV, or 69% of r²SCAN+rVV10's value."}, {"quantity": "reaction energy with the by-product in the gas, from the reactants apart", "eV": {"r²SCAN+rVV10": 0.41, "HSE06-D3(BJ)": 0.62, "optB88-vdW": 0.36, "rev-vdW-DF2": 0.58}, "agreement": "The slab's 4 methods with dispersion agree on the sign, and span 0.26 eV, or 63% of r²SCAN+rVV10's value."}, {"quantity": "desorption energy of the by-product, which includes the surface's relaxation afterwards, with no barrier searched for", "eV": {"r²SCAN+rVV10": 0.96, "HSE06-D3(BJ)": 0.83, "optB88-vdW": 0.88, "rev-vdW-DF2": 0.75}, "agreement": "The slab's 4 methods with dispersion agree on the sign, and span 0.21 eV, or 22% of r²SCAN+rVV10's value."}], "notes": ["Where two minima follow each other on the path, the saddle between them wasn't located. They can differ in conformation or in bonding."], "states": [{"state": "the path's start", "is": "a minimum", "energy_eV": -1.01, "lengths_Å": {"H118–C138": 2.15, "Ru121–O102": 3.48, "O102–H118": 0.98, "Ru121–C138": 2.21, "Ru121–C139": 2.16, "Ru121–C141": 2.18, "Ru121–C142": 2.16, "Ru121–C144": 2.19}, "bonded_neighbours_Å": {"O102": "H118 0.98, Cu94 1.82, Cu86 1.82", "H118": "O102 0.98", "Ru121": "10 C at 2.16 to 2.23", "C138": "H146 1.08, H145 1.09, C139 1.42, Ru121 2.21", "C139": "C138 1.42, C141 1.43, C140 1.50, Ru121 2.16", "C141": "H150 1.09, C139 1.43, C142 1.43, Ru121 2.18", "C142": "C141 1.43, C144 1.43, C143 1.51, Ru121 2.16", "C144": "H154 1.08, H155 1.09, C142 1.43, Ru121 2.19"}, "bader_charges_e": {"O102": -1.2, "H118": 0.59, "Ru121": 0.71, "C138": -0.16, "C139": -0.07, "C141": -0.11, "C142": -0.08, "C144": -0.15, "sum over the atoms from the gas": 0.01}, "gap_eV": {"r²SCAN+rVV10": 1.15, "HSE06-D3(BJ)": 2.39}, "dipole_e_Å": 0.49}, {"state": "saddle 1", "is": "a saddle", "energy_eV": 0.0, "lengths_Å": {"H118–C138": 1.99, "Ru121–O102": 2.89, "O102–H118": 0.98, "Ru121–C138": 3.33, "Ru121–C139": 2.71, "Ru121–C141": 2.16, "Ru121–C142": 2.16, "Ru121–C144": 2.19}, "angles_deg": {"O102–H118–C138": 162, "Ru121–C138–H118": 59, "H118–O102–Ru121": 79, "C138–Ru121–O102": 56, "C139–Ru121–O102": 76, "C141–Ru121–O102": 105, "C142–Ru121–O102": 111, "C144–Ru121–O102": 84}, "imaginary_wavenumber_per_cm": 64, "bonded_neighbours_Å": {"O102": "H118 0.98, Cu94 1.85, Cu86 1.85", "H118": "O102 0.98", "Ru121": "8 C at 2.11 to 2.20", "C138": "H146 1.08, H145 1.09, C139 1.36", "C139": "C138 1.36, C141 1.45, C140 1.51", "C141": "H150 1.09, C142 1.43, C139 1.45, Ru121 2.16", "C142": "C144 1.42, C141 1.43, C143 1.50, Ru121 2.16", "C144": "H154 1.08, H155 1.09, C142 1.42, Ru121 2.19"}, "bader_charges_e": {"O102": -1.18, "H118": 0.57, "Ru121": 0.71, "C138": -0.14, "C139": -0.04, "C141": -0.14, "C142": -0.07, "C144": -0.19}, "gap_eV": {"r²SCAN+rVV10": 1.15, "HSE06-D3(BJ)": 2.36}, "dipole_e_Å": 0.34}, {"state": "intermediate 1", "is": "a minimum", "energy_eV": -0.23, "lengths_Å": {"H118–C138": 2.0, "Ru121–O102": 2.3, "O102–H118": 0.99, "Ru121–C138": 3.75, "Ru121–C139": 3.04, "Ru121–C141": 2.19, "Ru121–C142": 2.14, "Ru121–C144": 2.2}}, {"state": "intermediate 2", "is": "a minimum", "energy_eV": -0.27, "lengths_Å": {"H118–C138": 2.06, "Ru121–O102": 2.23, "O102–H118": 0.99, "Ru121–C138": 3.75, "Ru121–C139": 3.06, "Ru121–C141": 2.19, "Ru121–C142": 2.13, "Ru121–C144": 2.18}}, {"state": "saddle 2", "is": "a saddle", "energy_eV": -0.05, "lengths_Å": {"H118–C138": 1.4, "Ru121–O102": 2.17, "O102–H118": 1.21, "Ru121–C138": 3.41, "Ru121–C139": 2.86, "Ru121–C141": 2.25, "Ru121–C142": 2.14, "Ru121–C144": 2.18}, "angles_deg": {"O102–H118–C138": 160, "Ru121–C138–H118": 48, "H118–O102–Ru121": 102, "C138–Ru121–O102": 49, "C139–Ru121–O102": 70, "C141–Ru121–O102": 96, "C142–Ru121–O102": 107, "C144–Ru121–O102": 83}, "imaginary_wavenumber_per_cm": 1062, "bonded_neighbours_Å": {"O102": "H118 1.21, Cu86 1.85, Cu94 1.86, Ru121 2.17", "H118": "O102 1.21, C138 1.40", "Ru121": "8 C at 2.13 to 2.25, O102 2.17", "C138": "H146 1.08, H145 1.09, H118 1.40, C139 1.40", "C139": "C138 1.40, C141 1.41, C140 1.50", "C141": "H150 1.09, C139 1.41, C142 1.44, Ru121 2.25", "C142": "C144 1.42, C141 1.44, C143 1.50, Ru121 2.14", "C144": "H154 1.08, H155 1.09, C142 1.42, Ru121 2.18"}, "bader_charges_e": {"O102": -1.1, "H118": 0.42, "Ru121": 0.82, "C138": -0.2, "C139": -0.01, "C141": -0.12, "C142": -0.08, "C144": -0.16}, "gap_eV": {"r²SCAN+rVV10": 1.13, "HSE06-D3(BJ)": 2.35}, "dipole_e_Å": 0.4}, {"state": "the path's end", "is": "a minimum", "energy_eV": -0.55, "lengths_Å": {"H118–C138": 1.1, "Ru121–O102": 2.13, "O102–H118": 2.16, "Ru121–C138": 3.24, "Ru121–C139": 2.39, "Ru121–C141": 2.18, "Ru121–C142": 2.16, "Ru121–C144": 2.16}, "bonded_neighbours_Å": {"O102": "Cu94 1.82, Cu86 1.82, Ru121 2.13", "H118": "C138 1.10", "Ru121": "O102 2.13, 9 C at 2.16 to 2.39", "C138": "H146 1.09, H145 1.09, H118 1.10, C139 1.50", "C139": "C141 1.40, C138 1.50, C140 1.50, Ru121 2.39", "C141": "H150 1.09, C139 1.40, C142 1.43, Ru121 2.18", "C142": "C144 1.42, C141 1.43, C143 1.50, Ru121 2.16", "C144": "H154 1.08, H155 1.09, C142 1.42, Ru121 2.16"}, "bader_charges_e": {"O102": -1.07, "H118": 0.05, "Ru121": 0.92, "C138": 0.02, "C139": -0.05, "C141": -0.1, "C142": -0.08, "C144": -0.14}, "gap_eV": {"r²SCAN+rVV10": 1.11, "HSE06-D3(BJ)": 2.3}, "dipole_e_Å": 0.69}, {"state": "the surface after the step", "is": "a minimum", "lengths_Å": {"Ru121–O102": 1.96}, "bonded_neighbours_Å": {"O102": "Cu94 1.80, Cu86 1.80, Ru121 1.96", "Ru121": "O102 1.96, C123 2.10, C126 2.11, C122 2.12, C128 2.19, C127 2.19, Cu95 2.78, Cu85 2.78"}, "bader_charges_e": {"O102": -1.06, "Ru121": 0.61}, "gap_eV": {"r²SCAN+rVV10": 1.13, "HSE06-D3(BJ)": 2.34}, "band_edges_from_the_vacuum_eV": {"r²SCAN+rVV10": {"highest_filled": -4.0, "lowest_empty": -2.87}, "HSE06-D3(BJ)": {"highest_filled": -4.67, "lowest_empty": -2.34}}, "dipole_e_Å": 0.11, "other_bonds_since_the_reactants": "Cu85–Ru121 and Cu95–Ru121 formed"}, {"state": "the leaving gas", "is": "a molecule of C₇H₁₂", "lengths_Å": {"H118–C138": 1.09}, "bonded_neighbours_Å": {"H118": "C138 1.09", "C138": "H146 1.09, H118 1.09, H145 1.10, C139 1.50", "C139": "C141 1.34, C138 1.50, C140 1.50", "C141": "H150 1.09, C139 1.34, C142 1.46", "C142": "C144 1.34, C141 1.46, C143 1.50", "C144": "H155 1.08, H154 1.08, C142 1.34"}, "bader_charges_e": {"H118": -0.01, "C138": 0.03, "C139": -0.01, "C141": -0.04, "C142": -0.01, "C144": -0.05}, "homo_lumo_gap_eV": {"r²SCAN+rVV10": 4.32, "HSE06-D3(BJ)": 5.12}}], "vibrations_at_its_top": {"method": "r²SCAN+rVV10, harmonic, with imaginary wavenumbers written as negative", "moving_atoms": "C14H21ORu", "zero_point_energy_less_the_reactants_eV": -0.03, "wavenumbers_per_cm": [3348, 3226, 3214, 3204, 3193, 3165, 3124, 3115, 3112, 3105, 3101, 3096, 3079, 3077, 3070, 3068, 3036, 3012, 3007, 2988, 2960, 1594, 1501, 1499, 1497, 1487, 1485, 1478, 1476, 1470, 1468, 1462, 1429, 1419, 1396, 1394, 1386, 1383, 1380, 1370, 1333, 1286, 1285, 1245, 1231, 1224, 1083, 1079, 1073, 1060, 1051, 1049, 1044, 1029, 1026, 1009, 986, 980, 923, 916, 907, 901, 894, 890, 864, 864, 847, 833, 822, 801, 787, 785, 718, 710, 646, 596, 595, 583, 579, 519, 489, 461, 446, 433, 425, 405, 396, 363, 356, 345, 314, 285, 251, 246, 231, 218, 213, 202, 163, 161, 132, 126, 102, 95, 78, 71, 59, 42, 31, 25, -58]}, "positions_Å": {"saddle 1": "Cu86 0.06 10.34 13.89; Cu94 0.03 7.55 13.88; O102 0.04 8.94 15.11; H118 0.88 8.92 15.62; Ru121 -0.94 8.12 17.70; C122 -2.66 9.26 16.92; C123 -2.05 9.98 18.02; C124 -1.58 11.40 18.02; C125 -0.60 11.75 16.90; C126 -2.14 9.12 19.16; C127 -2.76 7.89 18.76; C128 -3.12 8.00 17.37; H129 -2.71 9.61 15.90; H130 -2.46 12.06 17.96; H131 -1.12 11.62 18.99; H132 -0.99 11.45 15.91; H133 0.34 11.21 17.02; H134 -0.40 12.82 16.87; H135 -1.79 9.37 20.16; H136 -2.97 7.05 19.40; H137 -3.61 7.25 16.78; C138 2.28 8.39 16.92; C139 1.68 8.65 18.12; C140 1.96 9.96 18.81; C141 0.84 7.75 18.87; C142 0.24 6.50 18.51; C143 -0.28 5.62 19.61; C144 -0.06 6.19 17.15; H145 2.94 9.14 16.48; H146 2.27 7.41 16.47; H147 2.39 10.69 18.12; H148 2.68 9.80 19.62; H149 1.06 10.38 19.26; H150 0.78 7.98 19.93; H151 0.49 4.89 19.89; H152 -1.16 5.06 19.28; H153 -0.54 6.19 20.50; H154 0.63 6.42 16.34; H155 -0.64 5.28 16.99", "the surface after the step": "Cu86 0.05 10.43 13.83; Cu94 0.05 7.50 13.83; O102 0.29 8.96 14.85; Ru121 -1.42 8.96 15.80; C122 -1.66 10.10 17.57; C123 -0.84 8.94 17.82; C124 0.58 8.89 18.27; C125 1.41 10.09 17.82; C126 -1.68 7.79 17.54; C127 -2.99 8.25 17.17; C128 -2.97 9.67 17.18; H129 -1.34 11.12 17.68; H130 0.59 8.82 19.37; H131 1.03 7.97 17.90; H132 1.02 11.03 18.23; H133 1.42 10.16 16.74; H134 2.44 9.99 18.17; H135 -1.37 6.76 17.64; H136 -3.82 7.61 16.91; H137 -3.79 10.32 16.93"}, "notes_on_the_results": {"doubts": ["At saddle 1 none of the step's own bonds is clearly forming or breaking: each is either well beyond a bond's length or little changed by the unstable mode, in which H145 moves most. So it's either a very loose saddle or that of another motion on the way, such as a group's turning. Values that rest on it are this path's, and a better path may lie lower."]}}, {"sort": "scission of one of its C–H bonds", "equation": "Ru(EtCp)(dmpd) → C₁₄H₁₉Ru* + H*, by C–H scission", "reacting_bonds": {"where_the_path's_search_began": "at a C bonded to two C, one H and one Ru, with the molecule's H brought to an OH bonded to two Cu, and its C to a Cu atom bonded to two O, across the bond between those", "bonds_to_form": ["H136–O102", "C127–Cu86"], "bonds_to_break": ["C127–H136"], "bonds_free_to_break_or_stay": ["O102–Cu86"]}, "outcome": "One saddle was found on the path.", "values": [{"quantity": "barrier, from the bound molecule to the highest saddle", "eV": {"r²SCAN+rVV10": 1.58, "HSE06-D3(BJ)": 1.68, "optB88-vdW": 1.6, "rev-vdW-DF2": 1.52}, "agreement": "The slab's 4 methods with dispersion span 0.16 eV, or 10% of r²SCAN+rVV10's value."}, {"quantity": "energy of the highest saddle, from the reactants apart", "eV": {"r²SCAN+rVV10": 0.4, "HSE06-D3(BJ)": 0.42, "optB88-vdW": 0.42, "rev-vdW-DF2": 0.62}, "agreement": "The slab's 4 methods with dispersion agree on the sign, and span 0.22 eV, or 55% of r²SCAN+rVV10's value."}, {"quantity": "reaction energy with all the products on the surface, from the reactants apart", "eV": {"r²SCAN+rVV10": -0.05, "HSE06-D3(BJ)": 0.03, "optB88-vdW": 0.03, "rev-vdW-DF2": 0.21}, "agreement": "The slab's 4 methods with dispersion disagree on the sign, and span 0.26 eV, about a value near zero."}], "states": [{"state": "the saddle", "is": "a saddle", "energy_eV": 0.4, "lengths_Å": {"H136–O102": 1.34, "C127–Cu86": 1.94, "C127–H136": 1.34, "O102–Cu86": 2.71}, "angles_deg": {"C127–H136–O102": 176, "Cu86–O102–H136": 40, "H136–C127–Cu86": 68, "O102–Cu86–C127": 68}, "imaginary_wavenumber_per_cm": 896, "bonded_neighbours_Å": {"Cu86": "O75 1.85, C127 1.94, Cu95 2.66, Cu96 2.77", "O102": "H118 0.97, Cu94 1.84", "C127": "H136 1.34, C126 1.46, C128 1.46, Cu86 1.94, Ru121 2.20", "H136": "C127 1.34"}, "bader_charges_e": {"Cu86": 0.55, "O102": -1.18, "C127": -0.43, "H136": 0.41, "sum over the atoms from the gas": 0.06}, "gap_eV": {"r²SCAN+rVV10": 1.14, "HSE06-D3(BJ)": 2.37}, "dipole_e_Å": 0.57}, {"state": "the path's end", "is": "a minimum", "energy_eV": -0.05, "lengths_Å": {"H136–O102": 0.98, "C127–Cu86": 1.87, "C127–H136": 2.93, "O102–Cu86": 2.92}, "bonded_neighbours_Å": {"Cu86": "O75 1.87, C127 1.87, Cu96 2.59, Cu95 2.62, Cu63 2.80", "O102": "H136 0.98, H118 1.01, Cu94 1.87", "C127": "C126 1.44, C128 1.45, Cu86 1.87, Ru121 2.25", "H136": "O102 0.98"}, "bader_charges_e": {"Cu86": 0.43, "O102": -1.2, "C127": -0.33, "H136": 0.57, "sum over the atoms from the gas": 0.16}, "gap_eV": {"r²SCAN+rVV10": 1.13, "HSE06-D3(BJ)": 2.35}, "dipole_e_Å": 0.35, "other_bonds_since_the_reactants": "Cu86–Cu96 formed"}]}, {"sort": "exchange of its EtCp with the face's O–H", "equation": "O–H* + Ru(EtCp)(dmpd) → O–Ru(dmpd)* + EtCpH", "reacting_bonds": {"where_the_path's_search_began": "at an OH bonded to two Cu, with that group's own hydrogen", "bonds_to_form": ["H118–C122", "Ru121–O102"], "bonds_to_break": ["O102–H118"], "bonds_free_to_break_or_stay": ["Ru121–C122", "Ru121–C123", "Ru121–C126", "Ru121–C127", "Ru121–C128"]}, "outcome": "One saddle was found on the path. The product has a lower form, which a learned potential found and DFT relaxed, and the way to it wasn't calculated.", "doubts": ["Its rate, and any one energy for its whole equation, let the by-product leave as the product takes its settled form, which has more bonds to the face. No barrier to that was searched for, so the rate is an upper limit.", "Some of these results are doubtful; see the notes after them."], "values": [{"quantity": "barrier, from the bound molecule to the highest saddle", "eV": {"r²SCAN+rVV10": 1.82, "HSE06-D3(BJ)": 2.13, "optB88-vdW": 1.85, "rev-vdW-DF2": 1.89}, "agreement": "The slab's 4 methods with dispersion span 0.31 eV, or 17% of r²SCAN+rVV10's value."}, {"quantity": "energy of the highest saddle, from the reactants apart", "eV": {"r²SCAN+rVV10": 0.64, "HSE06-D3(BJ)": 0.87, "optB88-vdW": 0.68, "rev-vdW-DF2": 0.99}, "agreement": "The slab's 4 methods with dispersion agree on the sign, and span 0.35 eV, or 55% of r²SCAN+rVV10's value."}, {"quantity": "reaction energy with all the products on the surface, from the reactants apart", "eV": {"r²SCAN+rVV10": 0.02, "HSE06-D3(BJ)": 0.41, "optB88-vdW": 0.0, "rev-vdW-DF2": 0.35}, "agreement": "The slab's 4 methods with dispersion span 0.41 eV."}, {"quantity": "reaction energy with the by-product in the gas, from the reactants apart", "eV": {"r²SCAN+rVV10": 1.41, "HSE06-D3(BJ)": 1.56, "optB88-vdW": 1.26, "rev-vdW-DF2": 1.49}, "agreement": "The slab's 4 methods with dispersion agree on the sign, and span 0.30 eV, or 21% of r²SCAN+rVV10's value."}, {"quantity": "the same, with the product in its settled form", "eV": {"r²SCAN+rVV10": 0.99, "HSE06-D3(BJ)": 1.26, "optB88-vdW": 0.93, "rev-vdW-DF2": 1.17}, "agreement": "The slab's 4 methods with dispersion agree on the sign, and span 0.33 eV, or 33% of r²SCAN+rVV10's value."}, {"quantity": "desorption energy of the by-product, which includes the surface's relaxation afterwards, with no barrier searched for", "eV": {"r²SCAN+rVV10": 1.39, "HSE06-D3(BJ)": 1.15, "optB88-vdW": 1.26, "rev-vdW-DF2": 1.14}, "agreement": "The slab's 4 methods with dispersion agree on the sign, and span 0.25 eV, or 18% of r²SCAN+rVV10's value."}], "notes": ["Where two minima follow each other on the path, the saddle between them wasn't located. They can differ in conformation or in bonding."], "states": [{"state": "the saddle", "is": "a saddle", "energy_eV": 0.64, "lengths_Å": {"H118–C122": 1.38, "Ru121–O102": 2.13, "O102–H118": 1.22, "Ru121–C122": 2.95, "Ru121–C123": 2.93, "Ru121–C126": 2.46, "Ru121–C127": 2.21, "Ru121–C128": 2.45}, "angles_deg": {"O102–H118–C122": 151, "Ru121–C122–H118": 58, "H118–O102–Ru121": 94, "C122–Ru121–O102": 57, "C123–Ru121–O102": 68, "C126–Ru121–O102": 96, "C127–Ru121–O102": 108, "C128–Ru121–O102": 80}, "imaginary_wavenumber_per_cm": 1094, "bonded_neighbours_Å": {"O102": "H118 1.22, Cu94 1.85, Cu86 1.85, Ru121 2.13", "H118": "O102 1.22, C122 1.38", "Ru121": "8 C at 2.11 to 2.46, O102 2.13", "C122": "H129 1.09, H118 1.38, C123 1.45, C128 1.47", "C123": "C126 1.39, C122 1.45, C124 1.49", "C126": "H135 1.08, C123 1.39, C127 1.43, Ru121 2.46", "C127": "H136 1.08, C128 1.41, C126 1.43, Ru121 2.21", "C128": "H137 1.08, C127 1.41, C122 1.47, Ru121 2.45"}, "bader_charges_e": {"O102": -1.12, "H118": 0.41, "Ru121": 0.88, "C122": -0.19, "C123": -0.04, "C126": -0.13, "C127": -0.1, "C128": -0.14}, "gap_eV": {"r²SCAN+rVV10": 1.15, "HSE06-D3(BJ)": 2.38}, "dipole_e_Å": 0.39}, {"state": "the path's end", "is": "a minimum", "energy_eV": 0.02, "lengths_Å": {"H118–C122": 1.1, "Ru121–O102": 2.12, "O102–H118": 2.14, "Ru121–C122": 2.8, "Ru121–C123": 2.48, "Ru121–C126": 2.28, "Ru121–C127": 2.14, "Ru121–C128": 2.24}, "bonded_neighbours_Å": {"O102": "Cu94 1.82, Cu86 1.82, Ru121 2.12", "H118": "C122 1.10", "Ru121": "O102 2.12, 9 C at 2.14 to 2.48", "C122": "H118 1.10, H129 1.10, C128 1.51, C123 1.52", "C123": "C126 1.39, C124 1.49, C122 1.52, Ru121 2.48", "C126": "H135 1.08, C123 1.39, C127 1.44, Ru121 2.28", "C127": "H136 1.08, C128 1.42, C126 1.44, Ru121 2.14", "C128": "H137 1.08, C127 1.42, C122 1.51, Ru121 2.24"}, "bader_charges_e": {"O102": -1.09, "H118": 0.04, "Ru121": 0.94, "C122": 0.04, "C123": -0.08, "C126": -0.1, "C127": -0.11, "C128": -0.13}, "gap_eV": {"r²SCAN+rVV10": 1.13, "HSE06-D3(BJ)": 2.33}, "dipole_e_Å": 0.79}, {"state": "the surface after the step", "is": "a minimum", "lengths_Å": {"Ru121–O102": 1.92}, "bonded_neighbours_Å": {"O102": "Cu86 1.80, Cu94 1.83, Ru121 1.92", "Ru121": "O102 1.92, C138 2.07, C139 2.10, C144 2.13, C142 2.17, C141 2.17"}, "bader_charges_e": {"O102": -1.09, "Ru121": 0.74}, "gap_eV": {"r²SCAN+rVV10": 1.14, "HSE06-D3(BJ)": 2.37}, "band_edges_from_the_vacuum_eV": {"r²SCAN+rVV10": {"highest_filled": -3.93, "lowest_empty": -2.79}, "HSE06-D3(BJ)": {"highest_filled": -4.6, "lowest_empty": -2.23}}, "dipole_e_Å": 0.19}, {"state": "the settled product", "bonded_neighbours_Å": {"O102": "Cu86 1.80, Cu94 1.80, Ru121 2.01", "Ru121": "O102 2.01, C142 2.08, C144 2.10, C141 2.14, C138 2.17, C139 2.18, Cu91 2.74, Cu81 2.79"}, "bader_charges_e": {"O102": -1.08, "Ru121": 0.71}, "gap_eV": {"r²SCAN+rVV10": 1.13, "HSE06-D3(BJ)": 2.33}, "dipole_e_Å": 0.11}], "notes_on_the_results": {"doubts": ["Intermediate 1 lies 1.45 eV above the path's start. No path up to it was converged, so a higher saddle may lie there."]}}], "other_sorts_that_were_searched": [{"sort": "scission of its Ru–dmpd bond", "equation": "Ru(EtCp)(dmpd) → Ru(EtCp)* + dmpd*", "outcome": "The potential ranked it behind those above, so DFT didn't follow it."}], "rates": {"about": "Rates are by transition-state theory, from each named method's energies on r²SCAN+rVV10's structures, with a value for each temperature. The spread is the range of the methods' logarithms. rev-vdW-DF2 and optB88-vdW are close kin, so their agreement shows little. Gases are ideal, with their translation, rigid rotation, symmetry number and spin. Calculated vibrations are r²SCAN+rVV10's harmonic ones, of the whole molecule and of the surface's light atoms that it engages. A small imaginary one counts as real, and any under 50 cm⁻¹ is raised to that. Estimated vibrations come from a rule of ours, which turns a gas's rigid motions into soft vibrations and is fitted to calculated ones, so their prefactors are only typical ones. On 919 calculated states, most of them outside that fit, it misses the free energy's thermal part by 12% on average (about 13-fold in a rate at 280 °C), and by far more with bulky ligands, so it's shifted to match a like calculated state where there is one. Every site is taken to cover 0.2 nm², to match the calculated one, to ignore its neighbours and to trap each molecule that strikes it while it's empty. Desorption follows from that by detailed balance. “At once” marks a constant over kT/h, about 10¹³ s⁻¹, where this theory fails and no spread is given. A reaction's rate is how fast an unreacted site is converted for good, if that were its only reaction. A product can fall back until its by-product leaves, or until a further step uses it up, which is assumed to take a second. Only the time that a site spends unreacted is counted, so a rate can exceed that step's. The rate includes the wait for a molecule, so it can't exceed the collisions, and methods that all reach that limit may still differ on the barrier. Tunnelling, other conformers and a weakly bound molecule's free gliding are left out, so the spread isn't the whole error. These are single steps on an ideal face, and not rates of growth.", "celsius": [150, 250, 350, 450], "gas_pressure_Pa": 10, "log10_collisions_with_a_site_per_second": [4.2, 4.1, 4.1, 4.1], "the_whole_molecule": {"vibrations": "calculated", "entropy_of_adsorption_J_per_mol_K_at_250_C_and_1_bar": -190, "desorption": {"log10_prefactor_per_second_at_250_C": 17.8, "arrhenius_activation_energy_eV_at_250_C": {"r²SCAN+rVV10": 1.08, "rev-vdW-DF2": 0.8, "optB88-vdW": 1.08, "HSE06-D3(BJ)": 1.15}, "log10_rate_constant_per_second": {"r²SCAN+rVV10": [5.0, 7.5, 9.1, 10.3], "rev-vdW-DF2": [8.3, 10.2, 11.4, 12.2], "optB88-vdW": [5.0, 7.5, 9.1, 10.3], "HSE06-D3(BJ)": [4.1, 6.7, 8.5, 9.7], "spread": [4.2, 3.5, 2.9, 2.5]}}, "log10_share_of_sites_taken_if_it_did_not_react": {"r²SCAN+rVV10": [-0.9, -3.3, -5.0, -6.2], "rev-vdW-DF2": [-4.2, -6.0, -7.3, -8.2], "optB88-vdW": [-0.9, -3.3, -5.0, -6.2], "HSE06-D3(BJ)": [-0.2, -2.6, -4.4, -5.7], "spread": [4.0, 3.4, 2.9, 2.5]}}, "reactions": [{"equation": "O–H* + Ru(EtCp)(dmpd) → O–Ru(EtCp)* + Hdmpd", "vibrations": "calculated", "over_its_transition_state_from_the_bound_molecule": {"log10_prefactor_per_second_at_250_C": 12.1, "arrhenius_activation_energy_eV_at_250_C": {"r²SCAN+rVV10": 1.15, "rev-vdW-DF2": 1.21, "optB88-vdW": 1.18, "HSE06-D3(BJ)": 1.41}, "log10_rate_constant_per_second": {"r²SCAN+rVV10": [-1.6, 1.0, 2.8, 4.1], "rev-vdW-DF2": [-2.2, 0.5, 2.4, 3.7], "optB88-vdW": [-1.9, 0.7, 2.6, 3.9], "HSE06-D3(BJ)": [-4.6, -1.4, 0.8, 2.3], "spread": [3.0, 2.4, 2.0, 1.8]}}, "log10_reverse_rate_constant_per_second": {"r²SCAN+rVV10": [6.5, 7.7, 8.5, 9.1], "rev-vdW-DF2": [7.0, 8.1, 8.8, 9.4], "optB88-vdW": [6.4, 7.6, 8.5, 9.1], "HSE06-D3(BJ)": [8.3, 9.2, 9.8, 10.2], "spread": [1.9, 1.6, 1.3, 1.1]}, "desorption_of_its_by_product": {"log10_prefactor_per_second_at_250_C": 19.7, "arrhenius_activation_energy_eV_at_250_C": {"r²SCAN+rVV10": 0.87, "optB88-vdW": 0.8, "HSE06-D3(BJ)": 0.74}, "log10_rate_constant_per_second": {"r²SCAN+rVV10": [9.4, 11.4, 12.7, "at once"], "rev-vdW-DF2": [11.8, "at once", "at once", "at once"], "optB88-vdW": [10.2, 12.0, "at once", "at once"], "HSE06-D3(BJ)": [10.8, 12.5, "at once", "at once"], "spread": [2.4, null, null, null]}}, "log10_chance_that_a_colliding_molecule_reacts_before_it_leaves": {"r²SCAN+rVV10": [-6.5, -6.4, -6.3, -6.2], "rev-vdW-DF2": [-10.6, -9.7, -9.0, -8.5], "optB88-vdW": [-6.9, -6.7, -6.5, -6.4], "HSE06-D3(BJ)": [-8.7, -8.1, -7.7, -7.4], "spread": [4.1, 3.3, 2.7, 2.3]}, "log10_rate_per_site_per_second_if_it_were_the_only_reaction": {"r²SCAN+rVV10": [-2.4, -2.3, -2.2, -2.1], "rev-vdW-DF2": [-6.4, -5.5, -4.9, -4.5], "optB88-vdW": [-2.8, -2.6, -2.4, -2.3], "HSE06-D3(BJ)": [-4.9, -4.0, -3.6, -3.3], "spread": [4.0, 3.2, 2.7, 2.4]}}, {"equation": "Ru(EtCp)(dmpd) → C₁₄H₁₉Ru* + H*, by C–H scission", "note": "By r²SCAN+rVV10 at 150 °C its product mostly falls back, so its rate rests on the assumed further step, and would be higher if that is quicker.", "vibrations": "calculated and estimated", "over_its_transition_state_from_the_bound_molecule": {"log10_prefactor_per_second_at_250_C": 12.1, "log10_rate_constant_per_second": {"r²SCAN+rVV10": [-5.6, -2.2, 0.1, 1.8], "rev-vdW-DF2": [-5.0, -1.7, 0.5, 2.1], "optB88-vdW": [-5.9, -2.5, -0.1, 1.6], "HSE06-D3(BJ)": [-6.9, -3.2, -0.8, 1.0], "spread": [1.9, 1.5, 1.3, 1.1]}}, "log10_rate_per_site_per_second_if_it_were_the_only_reaction": {"rev-vdW-DF2": [-17.4, -16.9, -16.6, -16.3], "optB88-vdW": [-15.3, -15.2, -15.2, -15.1], "HSE06-D3(BJ)": [-15.7, -15.2, -15.2, -15.1]}}, {"equation": "O–H* + Ru(EtCp)(dmpd) → O–Ru(dmpd)* + EtCpH", "vibrations": "calculated", "over_its_transition_state_from_the_bound_molecule": {"log10_prefactor_per_second_at_250_C": 12.2, "log10_rate_constant_per_second": {"r²SCAN+rVV10": [-7.8, -4.0, -1.4, 0.5], "rev-vdW-DF2": [-8.6, -4.6, -1.9, 0.0], "optB88-vdW": [-8.2, -4.3, -1.7, 0.3], "HSE06-D3(BJ)": [-11.5, -6.9, -3.9, -1.6], "spread": [3.7, 2.9, 2.5, 2.1]}}, "log10_rate_per_site_per_second_if_it_were_the_only_reaction": {"r²SCAN+rVV10": [-8.7, -7.3, -6.4, -5.7], "rev-vdW-DF2": [-12.8, -10.7, -9.2, -8.2], "optB88-vdW": [-9.1, -7.6, -6.7, -6.0], "HSE06-D3(BJ)": [-11.7, -9.5, -8.3, -7.3], "spread": [4.1, 3.4, 2.8, 2.5]}}]}, "notes_on_the_results": {"doubts": ["The bound molecule comes within 2.9 Å of its periodic image, so its energy includes that contact."]}, "run_times": ["placing of the adsorbate's starts, by geometry alone: 9 s on 4 vCPUs (Intel Xeon).", "relaxations with a learned potential, and not DFT, 2 runs (155 atoms): 2 to 45 s each on one shared H100.", "anneals by molecular dynamics, and relaxations with a learned potential, and not DFT, 4 runs (136 to 155 atoms): 30 to 61 s each on one shared H100.", "search for poses with the learned potential PET-MAD-S 1.6.0 and D3 (155 atoms): 1,481 s on 16 vCPUs (Intel Xeon).", "r²SCAN+rVV10 relaxation, with the learned potential PET-MAD choosing the steps, 17 runs (120 to 155 atoms): 53 to 732 s each on 16 vCPUs (AMD EPYC, Intel Xeon).", "r²SCAN+rVV10 single point, with a search for lower electronic states, 24 runs (120 to 155 atoms): 114 to 1,293 s each on 16 vCPUs (AMD EPYC, Intel Xeon).", "r²SCAN+rVV10 relaxation of a molecule in the DFT code, with the learned potential PET-MAD choosing the steps (35 atoms): 44 s on 16 vCPUs (AMD EPYC).", "r²SCAN+rVV10 single point of a molecule in the DFT code, with a search for lower electronic states (35 atoms): 50 s on 16 vCPUs (AMD EPYC).", "search for the step's paths with the learned potential PET-MAD and D3(BJ), 4 runs (155 atoms): 4,659 to 8,352 s each on 32 vCPUs (AMD EPYC, Intel Xeon).", "first guesses at the step's saddles with the learned potential PET-MAD and D3(BJ), 4 runs (155 atoms): 499 to 521 s each on 16 vCPUs (AMD EPYC, Intel Xeon).", "searches for saddles and their ends with a learned potential, and not DFT, 12 runs (155 atoms): 26 to 595 s each on one shared H100.", "turning groups about their bonds, with no energies, 4 runs: 2 to 3 s each on 4 vCPUs (Intel Xeon).", "checks of the proposed structures with the learned potential PET-MAD and D3(BJ), 4 runs (155 atoms): 251 to 431 s each on 8 vCPUs (AMD EPYC, Intel Xeon).", "r²SCAN+rVV10 search for saddles and their ends in the DFT code, with the learned potential PET-MAD choosing the steps, 3 runs (155 atoms): 1,828 to 6,071 s each on 32 vCPUs (AMD EPYC, Intel Xeon).", "r²SCAN+rVV10 search for saddles and their ends in the DFT code, with the learned potential PET-MAD choosing the steps, 2 runs (155 atoms): 1,736 to 3,606 s each on 16 vCPUs (AMD EPYC, Intel Xeon).", "r²SCAN+rVV10 relaxation of a molecule in the DFT code, with the learned potential PET-MAD choosing the steps, 2 runs (17 to 19 atoms): 33 to 43 s each on 8 vCPUs (Intel Xeon).", "r²SCAN+rVV10 single point of a molecule in the DFT code, with a search for lower electronic states, 2 runs (17 to 19 atoms): 69 to 126 s each on 8 vCPUs (Intel Xeon).", "rev-vdW-DF2 single point of a molecule in the DFT code, with a search for lower electronic states (35 atoms): 26 s on 16 vCPUs (AMD EPYC).", "optB88-vdW single point of a molecule in the DFT code, with a search for lower electronic states (35 atoms): 31 s on 16 vCPUs (AMD EPYC).", "HSE06-D3(BJ) single point of a molecule in the DFT code, with a search for lower electronic states (35 atoms): 14 s on one H100.", "rev-vdW-DF2 single point of a molecule in the DFT code, with a search for lower electronic states, 2 runs (17 to 19 atoms): 26 to 160 s each on 8 vCPUs (AMD EPYC, Intel Xeon).", "optB88-vdW single point of a molecule in the DFT code, with a search for lower electronic states, 2 runs (17 to 19 atoms): 91 to 100 s each on 8 vCPUs (Intel Xeon).", "HSE06-D3(BJ) single point of a molecule in the DFT code, with a search for lower electronic states, 2 runs (17 to 19 atoms): 128 to 134 s each on 8 vCPUs (Intel Xeon).", "rev-vdW-DF2 single point, with a search for lower electronic states, 3 runs (120 to 155 atoms): 57 to 289 s each on 16 vCPUs (AMD EPYC, Intel Xeon).", "optB88-vdW single point, with a search for lower electronic states, 3 runs (120 to 155 atoms): 74 to 236 s each on 16 vCPUs (AMD EPYC, Intel Xeon).", "HSE06-D3(BJ) single point, with a search for lower electronic states (120 atoms): 23 s on one H200.", "rev-vdW-DF2 single points on 5 structures in the DFT code, with a search for lower electronic states (155 atoms): 435 s on 16 vCPUs (AMD EPYC).", "optB88-vdW single points on 5 structures in the DFT code, with a search for lower electronic states (155 atoms): 422 s on 16 vCPUs (AMD EPYC).", "HSE06-D3(BJ) single points on 5 structures in the DFT code, with a search for lower electronic states (155 atoms): 12,510 s on 16 vCPUs (Intel Xeon).", "rev-vdW-DF2 single points on 3 structures in the DFT code, with a search for lower electronic states (155 atoms): 264 s on 16 vCPUs (AMD EPYC).", "optB88-vdW single points on 3 structures in the DFT code, with a search for lower electronic states (155 atoms): 924 s on 16 vCPUs (Intel Xeon).", "HSE06-D3(BJ) single points on 3 structures in the DFT code, with a search for lower electronic states (155 atoms): 2,181 s on 16 vCPUs (AMD EPYC).", "HSE06-D3(BJ) single point, with a search for lower electronic states, 2 runs (138 to 155 atoms): 2,141 to 2,349 s each on 16 vCPUs (Intel Xeon).", "rev-vdW-DF2 single points on 4 structures in the DFT code, with a search for lower electronic states (155 atoms): 489 s on 16 vCPUs (AMD EPYC).", "optB88-vdW single points on 4 structures in the DFT code, with a search for lower electronic states (155 atoms): 375 s on 16 vCPUs (AMD EPYC).", "HSE06-D3(BJ) single points on 4 structures in the DFT code, with a search for lower electronic states (155 atoms): 3,864 s on 16 vCPUs (AMD EPYC).", "r²SCAN+rVV10 force constants by finite differences in the DFT code, 33 runs (35 to 155 atoms): 302 to 3,100 s each on 16 vCPUs (AMD EPYC, Intel Xeon).", "r²SCAN+rVV10 force constants by finite differences in the DFT code, 2 runs (17 to 19 atoms): 1,897 to 2,066 s each on 8 vCPUs (Intel Xeon)."]}